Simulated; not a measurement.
{"series": "Guests put into the same voids of amorphous Ti₄₂C₁₇N₄₁, in which only the guest changes", "guest": "Rh", "host": "amorphous Ti₄₂C₁₇N₄₁", "what": "One extra Rh atom, put in turn into each cell's roomiest void and the roomiest that lies 4.5 Å or more from that, and the lowest way that was found out of the place in which it comes to rest. That can be the site of a host atom, which it has pushed away. These are single hops, often uphill or with neighbours moving too, and not a path across the film.", "method": "Plane-wave PAW DFT in our DFT code, in neutral cells at the host's own lattice, with a Gaussian smearing of 0.1 eV and no vibrational terms. r²SCAN relaxed the atoms to about 0.025 eV/Å, and ran climbing-image elastic bands to 0.06, at the one k-point (¼, ¼, ¼) and without the program's default test that a top has only one unstable direction. Its energies are single points with a search for lower electronic states, on a shifted 2×2×2 mesh, with a smooth cutoff centred on 510 eV, and are extrapolated to no smearing. PBEsol and RPBE have the same structures, scaled to the host's volume in that functional, with no relaxation or search of their own, so a very low barrier can come out negative. They start from r²SCAN's state, or for a foreign guest from V to Ni afresh, with a moment on it.", "search": "The learned potential PET-MAD-S 1.6 let the guest fall, up to six times, to any lower state that it found within 2 Å or behind a barrier under 0.3 eV. It then pulled it in up to 16 directions until it rested in a well 2 Å or more away, and relaxed up to six of those paths. r²SCAN ran up to four of the lowest. From r²SCAN's start, another learned potential then made bands to up to 32 points around the guest, and r²SCAN ran up to three of the lowest. Where r²SCAN met a lower start, both searches proposed again from there, for up to six rounds in all. r²SCAN's lowest band from the last start that moves the guest 1.8 Å or more is given, with any that ends in a well preferred.", "definitions": "The solution energy is the cell's with the guest, less the host's and that of an atom of the guest's element. Where the host relaxed to a lower state once the guest was taken out, that state is the reference (host_settled_by_eV). The barrier is the path's top over its start, and the top over the element is the sum of those two. Any settling of the glass along the path counts in its top and end. An element's reference is its crystal, relaxed in each functional: face-centred cubic Rh. A rate is (kT/h) exp(−barrier/kT), with that prefactor assumed, for a guest that is already at the start. It ignores the hop back, and so is no rate of diffusion. Neighbours lie within 0.45 Å of the sum of the two covalent radii. Charges and volumes are Bader's, and are null where the program warned of unstable basins at or beside the guest, and for Be, whose charges proved erratic. Moments are Hirshfeld's, and in a host that is otherwise no magnet a small one on the cell alone may be an artefact. atoms_near lists those within 3.6 Å of the guest, by their x, y and z from it in Å. band is at the one k-point, and gives each image's distance of the guest from its start in Å, and its energy in eV. Of the other bands, an unfinished one was usually stopped as too high, so its top is no saddle, and one to no well ends under 0.05 eV below its top. band's_warnings are the program's own codes. estimated_change_at_a_relaxed_volume_eV comes from the pressures and the bulk modulus, and isn't included in any value.", "lab_check": "This missed its check. It rests on three loose measurements of Cu's activation energy, with a mark of 25% on average. The last probably includes the energy of solution, and our mean top over the element is 58% under it. We found no value that we could use for amorphous Ta–N, Ta–Si–N, Ti–Si–N, W–N or a carbide. In 32 scored cases in metallic glasses the same barrier was on average 53% off, and too low in all. So these single hops' barriers and rates shouldn't be taken for those of long-range diffusion. No solution energy was checked.", "known_errors": "Sites differ, so in nitrides and carbides a case's mean solution energy has a standard error of about 0.24 eV (34% of its typical size), and its mean barrier one of 0.23 eV (18%). In other hosts those are 0.16 eV (26%) and 0.18 eV (16%). A missed path leaves a barrier too high, and a missed site leaves a solution energy too high and usually its barrier too low. A settling of the glass that no run exposed counts as binding, and leaves a solution energy too low. The later rounds of the search lowered the first round's top by over 0.1 eV in 161 of 791 voids. In 5% of hops the motion across the top is chiefly the host's, so the barrier of the guest's own step may differ. In 15 cases, a search twice as hard from another seed moved 90 solution energies by a mean of 0.24 eV (31% of their mean size): 22 down and 14 up by over 0.1 eV, and at worst by 2.0. It moved 88 barriers by a mean of 0.29 eV (22% of their mean size): 22 down and 24 up by over 0.1 eV, and at worst by 2.5. It moved those 15 cases' mean barriers by a mean of 0.16 eV (12% of their mean size). Going from the one k-point to the mesh moved 1309 barriers of voids and vacancies by a mean of 0.05 eV (5% of their mean size), and a 3×3×3 mesh then moved 16 voids' barriers by a mean of 0.02 eV (1% of their mean size). VASP's r²SCAN, on the same structures, differed from 23 barriers by a mean of 0.005 eV (0.5% of their mean size). The test of a top's order left 13 voids' barriers unchanged, 12 of them in metallic glasses. Three more, in trial cells of nitrides, gave no comparison, as the repeat found a lower start. No larger cell was tried.", "the_host": {"cells": "3 periodic cells with no surface, chosen from four or five for a low energy and no strong Bragg peak, though so small a cell can be partly ordered or demixed. Learned potentials quenched them from the melt (NEP89, under 1 GPa, at about 100 K/ps; PET-MAD-S 1.6 at about 800 K/ps), with springs to keep hot anions from pairing. The learned PET-MAD-S 1.6 annealed each briefly and kept whichever of 380 or more local disturbances, swaps of unlike atoms among them, lowered it, and r²SCAN relaxed it to about zero stress. Such a glass can still settle further, and a deposited film can be more porous, less pure or crystalline.", "atoms_in_a_cell": {"C": 20, "N": 50, "Ti": 50}, "in_r²SCAN_without_spin": {"density_g_cm3": 4.28, "one_cell's_rough_bulk_modulus_GPa": 150, "states_at_the_Fermi_level_per_eV_and_atom": 0.25, "mean_Bader_charges_e": {"C": -0.75, "N": -1.59, "Ti": 1.89}}}, "over_the_voids": {"solution_energy_eV": {"count": 6, "mean": {"r²SCAN": 0.24, "PBEsol": -0.01, "RPBE": 0.46}, "r²SCAN's_range": [-0.14, 0.79], "r²SCAN's_standard_error": 0.15, "methods'_agreement_beyond_0.05_eV": {"on_each_member's_sign": {"agree": 3, "disagree": 3}, "on_each_pair's_order": {"agree": 13, "disagree": 1, "too_close_to_tell": 1}}}, "barrier_eV": {"count": 6, "mean": {"r²SCAN": 1.09, "PBEsol": 1.14, "RPBE": 0.98}, "r²SCAN's_range": [0.41], "r²SCAN's_standard_error": 0.19, "methods'_agreement_beyond_0.05_eV": {"on_each_member's_sign": {"agree": 6, "disagree": 0}, "on_each_pair's_order": {"agree": 13, "disagree": 1, "too_close_to_tell": 1}}}, "top_over_the_element_eV": {"count": 6, "mean": {"r²SCAN": 1.34, "PBEsol": 1.14, "RPBE": 1.44}, "r²SCAN's_range": [0.77], "r²SCAN's_standard_error": 0.2, "methods'_agreement_beyond_0.05_eV": {"on_each_member's_sign": {"agree": 6, "disagree": 0}, "on_each_pair's_order": {"agree": 13, "disagree": 1, "too_close_to_tell": 1}}}}, "voids": [{"cell": 1, "solution_energy_eV": {"PBEsol": -0.34, "RPBE": 0.31}, "barrier_eV": {"PBEsol": 0.85, "RPBE": 0.69}, "top_over_the_element_eV": {"PBEsol": 0.51, "RPBE": 1.0}, "end_over_start_eV": {"PBEsol": 0.53, "RPBE": 0.33}, "log10_of_the_hop's_rate_per_s": {"100 °C": {"r²SCAN": 1.5, "PBEsol": 1.4, "RPBE": 3.6, "spread": 2.2}, "400 °C": {"r²SCAN": 6.8, "PBEsol": 6.8, "RPBE": 8.0, "spread": 1.2}}, "in_r²SCAN": {"start's_distance_from_the_void_Å": 0.6, "at_the_start": {"neighbours": {"C": {"count": 1, "shortest_Å": 2.06, "mean_Å": 2.06}, "N": {"count": 3, "shortest_Å": 2.11, "mean_Å": 2.12}, "Ti": {"count": 5, "shortest_Å": 2.63, "mean_Å": 2.84}}, "charge_e": 0.24, "volume_Å³": 16.9, "moment_μB": 0.0}, "host_atoms_displaced_over_1_Å_at_the_start": {}, "rise_in_the_cell's_pressure_on_insertion_GPa": 0.07, "estimated_change_at_a_relaxed_volume_eV": {"solution_energy": 0.0, "barrier": -0.01}, "at_the_top": {"neighbours": {"C": {"count": 2, "shortest_Å": 1.97, "mean_Å": 2.29}, "N": {"count": 2, "shortest_Å": 2.16, "mean_Å": 2.19}, "Ti": {"count": 5, "shortest_Å": 2.58, "mean_Å": 2.88}}, "charge_e": 0.13, "volume_Å³": 17.2, "moment_μB": 0.0}, "moving_most_across_the_top": "the guest", "at_the_end": {"neighbours": {"C": {"count": 2, "shortest_Å": 2.03, "mean_Å": 2.25}, "N": {"count": 2, "shortest_Å": 2.06, "mean_Å": 2.15}, "Ti": {"count": 5, "shortest_Å": 2.56, "mean_Å": 2.73}}, "charge_e": 0.17, "volume_Å³": 15.7, "moment_μB": 0.0}, "jump_Å": 1.88, "neighbours_left_behind": 4, "other_atoms_that_moved_over_1_Å": [], "band": [[0.0, 0.0], [0.1, 0.06], [0.3, 0.28], [1.2, 0.84], [1.8, 0.61], [1.9, 0.58], [1.9, 0.5], [1.9, 0.43], [1.9, 0.28]], "other_bands'_tops_eV": ["0.87", "1.38", "1.48", "1.26 (unfinished)", "1.40 (unfinished)", "2.12 (unfinished)"], "moved_with_spin": false, "rise_in_the_cell's_pressure_from_start_to_top_GPa": 0.63}}, {"cell": 1, "solution_energy_eV": {"r²SCAN": -0.1, "PBEsol": -0.48, "RPBE": 0.13}, "barrier_eV": {"r²SCAN": 0.87, "PBEsol": 0.96, "RPBE": 0.78}, "top_over_the_element_eV": {"r²SCAN": 0.77, "PBEsol": 0.48}, "end_over_start_eV": {"r²SCAN": 0.66, "PBEsol": 0.78, "RPBE": 0.57}, "log10_of_the_hop's_rate_per_s": {"100 °C": {"r²SCAN": 1.2, "PBEsol": -0.1, "RPBE": 2.4, "spread": 2.5}, "400 °C": {"r²SCAN": 6.6, "PBEsol": 5.9, "RPBE": 7.3, "spread": 1.4}}, "in_r²SCAN": {"start's_distance_from_the_void_Å": 0.7, "at_the_start": {"neighbours": {"C": {"count": 1, "shortest_Å": 2.2, "mean_Å": 2.2}, "N": {"count": 3, "shortest_Å": 1.99, "mean_Å": 2.1}, "Ti": {"count": 7, "shortest_Å": 2.61, "mean_Å": 2.84}}, "charge_e": 0.19, "volume_Å³": 15.7, "moment_μB": 0.0}, "host_atoms_displaced_over_1_Å_at_the_start": {}, "rise_in_the_cell's_pressure_on_insertion_GPa": 0.55, "estimated_change_at_a_relaxed_volume_eV": {"solution_energy": -0.01, "barrier": -0.02}, "at_the_top": {"neighbours": {"C": {"count": 2, "shortest_Å": 1.97, "mean_Å": 2.07}, "N": {"count": 1, "shortest_Å": 2.0, "mean_Å": 2.0}, "Ti": {"count": 6, "shortest_Å": 2.55, "mean_Å": 2.87}}, "charge_e": -0.04, "volume_Å³": 18.1, "moment_μB": 0.0}, "moving_most_across_the_top": "the guest", "at_the_end": {"neighbours": {"C": {"count": 3, "shortest_Å": 1.97, "mean_Å": 2.24}, "N": {"count": 1, "shortest_Å": 1.97, "mean_Å": 1.97}, "Ti": {"count": 6, "shortest_Å": 2.56, "mean_Å": 2.85}}, "charge_e": -0.14, "volume_Å³": 19.0, "moment_μB": 0.0}, "jump_Å": 2.68, "neighbours_left_behind": 8, "other_atoms_that_moved_over_1_Å": ["N 1.4"], "band": [[0.0, 0.0], [0.3, 0.29], [1.0, 0.83], [1.4, 0.7], [1.5, 0.51], [1.5, 0.25], [2.2, 1.0], [2.7, 0.77]], "other_bands'_tops_eV": ["1.62 (unfinished)", "1.67 (unfinished)", "2.07 (unfinished)", "2.10 (unfinished)", "2.11 (unfinished)"], "moved_with_spin": false, "rise_in_the_cell's_pressure_from_start_to_top_GPa": 0.54}}, {"cell": 2, "solution_energy_eV": {"r²SCAN": -0.14, "PBEsol": -0.13, "RPBE": 0.09}, "barrier_eV": {"r²SCAN": 1.53, "PBEsol": 1.58, "RPBE": 1.54}, "top_over_the_element_eV": {"r²SCAN": 1.39, "PBEsol": 1.45, "RPBE": 1.63}, "end_over_start_eV": {"r²SCAN": 0.85, "PBEsol": 0.8, "RPBE": 0.82}, "log10_of_the_hop's_rate_per_s": {"100 °C": {"r²SCAN": -7.7, "PBEsol": -8.4, "RPBE": -7.9, "spread": 0.7}, "400 °C": {"r²SCAN": 1.7, "PBEsol": 1.3, "RPBE": 1.6, "spread": 0.4}}, "in_r²SCAN": {"start's_distance_from_the_void_Å": 0.6, "at_the_start": {"neighbours": {"N": {"count": 2, "shortest_Å": 2.04, "mean_Å": 2.12}, "Ti": {"count": 9, "shortest_Å": 2.34, "mean_Å": 2.99}}, "charge_e": -0.3, "volume_Å³": 20.2, "moment_μB": 0.0, "atoms_near": "N -1.69 -0.65 0.94; N 1.46 -0.09 -1.63; Ti 1.05 -1.96 -0.72; Ti -0.05 -0.10 -2.86; C -2.83 -0.01 0.47; Ti -0.58 -1.87 2.14; N -0.32 2.21 1.89; Ti -1.74 0.85 2.27; N 1.92 2.34 -0.31; Ti 3.01 0.43 -0.36; Ti -2.50 1.39 -1.12; N -1.06 2.77 -0.80; Ti 1.33 1.26 2.50; N 0.89 -2.84 1.18; Ti 2.18 -1.41 1.94; N -1.79 0.54 -2.65; N 2.89 0.40 1.63; Ti 0.27 3.36 0.46; C 3.03 -1.66 -0.24; C -0.23 0.09 3.53; C 0.91 -0.71 3.36"}, "host_atoms_displaced_over_1_Å_at_the_start": {}, "rise_in_the_cell's_pressure_on_insertion_GPa": 1.1, "estimated_change_at_a_relaxed_volume_eV": {"solution_energy": -0.03, "barrier": 0.01}, "at_the_top": {"neighbours": {"C": {"count": 1, "shortest_Å": 2.47, "mean_Å": 2.47}, "N": {"count": 2, "shortest_Å": 2.02, "mean_Å": 2.1}, "Ti": {"count": 5, "shortest_Å": 2.21, "mean_Å": 2.82}}, "charge_e": -0.16, "volume_Å³": 20.9, "moment_μB": 0.0}, "moving_most_across_the_top": "the guest", "at_the_end": {"neighbours": {"C": {"count": 1, "shortest_Å": 2.43, "mean_Å": 2.43}, "N": {"count": 2, "shortest_Å": 2.0, "mean_Å": 2.08}, "Ti": {"count": 9, "shortest_Å": 2.36, "mean_Å": 2.97}}, "charge_e": -0.2, "volume_Å³": 18.7, "moment_μB": 0.0}, "jump_Å": 2.08, "neighbours_left_behind": 6, "other_atoms_that_moved_over_1_Å": [], "band": [[0.0, 0.0], [0.1, 0.11], [0.4, 0.81], [1.0, 1.55], [1.8, 1.05], [2.0, 0.88], [2.1, 0.82]], "other_bands'_tops_eV": ["1.55", "1.56", "2.21 (unfinished)", "3.27 (unfinished)"], "moved_with_spin": false, "rise_in_the_cell's_pressure_from_start_to_top_GPa": -0.11}}, {"cell": 2, "solution_energy_eV": {"r²SCAN": 0.79, "PBEsol": 0.48, "RPBE": 1.13}, "barrier_eV": {"r²SCAN": 0.41, "PBEsol": 0.41, "RPBE": 0.34}, "top_over_the_element_eV": {"r²SCAN": 1.2, "PBEsol": 0.89, "RPBE": 1.47}, "end_over_start_eV": {"r²SCAN": -0.08, "PBEsol": -0.08, "RPBE": -0.24}, "log10_of_the_hop's_rate_per_s": {"100 °C": {"r²SCAN": 7.3, "PBEsol": 7.3, "RPBE": 8.3, "spread": 1.0}, "400 °C": {"r²SCAN": 10.1, "PBEsol": 10.1, "RPBE": 10.6, "spread": 0.5}}, "in_r²SCAN": {"start's_distance_from_the_void_Å": 1.3, "at_the_start": {"neighbours": {"N": {"count": 4, "shortest_Å": 2.06, "mean_Å": 2.13}, "Ti": {"count": 5, "shortest_Å": 2.58, "mean_Å": 2.93}}, "charge_e": 0.4, "volume_Å³": 17.9, "moment_μB": 0.0}, "host_atoms_displaced_over_1_Å_at_the_start": {}, "rise_in_the_cell's_pressure_on_insertion_GPa": -0.36, "estimated_change_at_a_relaxed_volume_eV": {"solution_energy": 0.0, "barrier": 0.0}, "at_the_top": {"neighbours": {"C": {"count": 2, "shortest_Å": 2.05, "mean_Å": 2.11}, "N": {"count": 3, "shortest_Å": 2.11, "mean_Å": 2.34}, "Ti": {"count": 5, "shortest_Å": 2.64, "mean_Å": 2.98}}, "charge_e": 0.25, "volume_Å³": 17.2, "moment_μB": 0.0}, "moving_most_across_the_top": "the guest", "at_the_end": {"neighbours": {"C": {"count": 1, "shortest_Å": 2.26, "mean_Å": 2.26}, "N": {"count": 3, "shortest_Å": 2.06, "mean_Å": 2.08}, "Ti": {"count": 6, "shortest_Å": 2.69, "mean_Å": 2.97}}, "charge_e": 0.29, "volume_Å³": 16.7, "moment_μB": 0.0}, "jump_Å": 2.85, "neighbours_left_behind": 6, "other_atoms_that_moved_over_1_Å": [], "band": [[0.0, 0.0], [0.1, 0.1], [0.6, 0.2], [1.0, 0.17], [1.5, 0.43], [1.9, 0.36], [2.2, 0.24], [2.7, 0.05], [2.9, -0.05]], "other_bands'_tops_eV": ["0.43", "0.94", "1.39 (unfinished)", "1.62 (unfinished)"], "moved_with_spin": false, "rise_in_the_cell's_pressure_from_start_to_top_GPa": 0.23}}, {"cell": 3, "solution_energy_eV": {"r²SCAN": 0.36, "PBEsol": 0.17, "RPBE": 0.52}, "end_over_start_eV": {"PBEsol": 1.56, "RPBE": 1.2}, "log10_of_the_hop's_rate_per_s": {"100 °C": {"r²SCAN": -9.7, "PBEsol": -13.4, "RPBE": -7.2, "spread": 6.2}, "400 °C": {"r²SCAN": 0.6, "PBEsol": -1.4, "RPBE": 2.0, "spread": 3.4}}, "in_r²SCAN": {"start's_distance_from_the_void_Å": 0.1, "at_the_start": {"neighbours": {"C": {"count": 1, "shortest_Å": 2.13, "mean_Å": 2.13}, "N": {"count": 3, "shortest_Å": 2.1, "mean_Å": 2.11}, "Ti": {"count": 7, "shortest_Å": 2.65, "mean_Å": 2.88}}, "charge_e": -0.01, "volume_Å³": 17.7, "moment_μB": 0.0}, "host_atoms_displaced_over_1_Å_at_the_start": {}, "rise_in_the_cell's_pressure_on_insertion_GPa": 0.84, "estimated_change_at_a_relaxed_volume_eV": {"solution_energy": -0.02, "barrier": -0.13}, "at_the_top": {"neighbours": {"N": {"count": 2, "shortest_Å": 2.08, "mean_Å": 2.14}, "Ti": {"count": 7, "shortest_Å": 2.16, "mean_Å": 2.8}}, "charge_e": -0.31, "volume_Å³": 19.4, "moment_μB": 0.0}, "moving_most_across_the_top": "the guest", "at_the_end": {"neighbours": {"N": {"count": 3, "shortest_Å": 2.09, "mean_Å": 2.15}, "Ti": {"count": 7, "shortest_Å": 2.25, "mean_Å": 2.79}}, "charge_e": -0.2, "volume_Å³": 18.6, "moment_μB": 0.0}, "jump_Å": 3.47, "neighbours_left_behind": 9, "other_atoms_that_moved_over_1_Å": [], "band": [[0.0, 0.0], [0.1, 0.04], [0.5, 0.17], [0.8, 0.39], [1.5, 1.11], [1.8, 0.89], [1.8, 0.78], [1.9, 0.52], [2.1, 0.89], [2.8, 1.6], [3.5, 1.34]], "band's_warnings": ["neb_end_point"], "other_bands'_tops_eV": ["1.73", "2.12 (unfinished)", "2.30 (unfinished)", "3.08 (unfinished)", "3.39 (unfinished)"], "moved_with_spin": false, "rise_in_the_cell's_pressure_from_start_to_top_GPa": 1.58}}, {"cell": 3, "solution_energy_eV": {"r²SCAN": 0.47, "PBEsol": 0.26, "RPBE": 0.6}, "barrier_eV": {"r²SCAN": 1.25, "PBEsol": 1.11, "RPBE": 1.05}, "top_over_the_element_eV": {"r²SCAN": 1.72, "RPBE": 1.65}, "end_over_start_eV": {"r²SCAN": 1.14, "PBEsol": 0.99, "RPBE": 0.94}, "log10_of_the_hop's_rate_per_s": {"100 °C": {"r²SCAN": -3.9, "PBEsol": -2.1, "RPBE": -1.2, "spread": 2.7}, "400 °C": {"r²SCAN": 3.8, "PBEsol": 4.8, "RPBE": 5.3, "spread": 1.5}}, "in_r²SCAN": {"start's_distance_from_the_void_Å": 0.4, "at_the_start": {"neighbours": {"N": {"count": 3, "shortest_Å": 2.02, "mean_Å": 2.13}, "Ti": {"count": 8, "shortest_Å": 2.6, "mean_Å": 2.83}}, "charge_e": -0.22, "volume_Å³": 17.2, "moment_μB": 0.0}, "host_atoms_displaced_over_1_Å_at_the_start": {}, "rise_in_the_cell's_pressure_on_insertion_GPa": 0.91, "estimated_change_at_a_relaxed_volume_eV": {"solution_energy": -0.02, "barrier": -0.01}, "at_the_top": {"neighbours": {"C": {"count": 1, "shortest_Å": 2.08, "mean_Å": 2.08}, "N": {"count": 3, "shortest_Å": 2.22, "mean_Å": 2.39}, "Ti": {"count": 7, "shortest_Å": 2.32, "mean_Å": 2.96}}, "charge_e": -0.05, "volume_Å³": 18.3, "moment_μB": 0.0, "atoms_near": "C -1.94 0.73 0.24; N 1.79 0.53 -1.18; Ti -0.64 -2.23 -0.10; N 0.04 -1.54 1.83; N -1.05 -0.35 -2.32; Ti -1.14 1.60 2.08; Ti 0.36 0.78 -2.77; N -2.61 0.25 1.28; Ti 1.45 2.48 -0.54; N 0.10 2.88 0.83; Ti -1.42 2.55 -0.73; N 0.70 -2.56 -1.60; C -0.91 -1.19 2.76; N 0.09 2.53 -2.02; Ti 3.29 0.34 0.13; Ti 2.20 -1.35 -2.19; N 2.69 1.74 1.30; Ti -2.90 0.29 -2.00"}, "moving_most_across_the_top": "the guest", "at_the_end": {"neighbours": {"C": {"count": 1, "shortest_Å": 2.04, "mean_Å": 2.04}, "N": {"count": 3, "shortest_Å": 2.14, "mean_Å": 2.31}, "Ti": {"count": 8, "shortest_Å": 2.33, "mean_Å": 3.01}}, "charge_e": 0.1, "volume_Å³": 17.4, "moment_μB": 0.0}, "jump_Å": 2.19, "neighbours_left_behind": 6, "other_atoms_that_moved_over_1_Å": ["Ti 1.7", "Ti 1.0"], "band": [[0.0, 0.0], [0.0, 0.65], [0.0, 0.5], [0.7, 0.89], [1.1, 1.09], [1.0, 0.93], [1.0, 0.6], [0.9, 0.74], [1.2, 1.09], [1.9, 1.22], [2.2, 1.11]], "other_bands'_tops_eV": ["1.89 (unfinished)", "1.94 (unfinished)", "2.00 (unfinished)", "1.86 (unfinished)"], "proposed_paths_that_gave_no_band": 1, "moved_with_spin": false, "rise_in_the_cell's_pressure_from_start_to_top_GPa": 0.14}}], "run_times": ["a search for paths on the learned potential PET-MAD-S 1.6 (121 atoms): 3,784 s on 16 vCPUs (AMD EPYC).", "r²SCAN relaxations and elastic bands in our DFT code, for a guest in a void, 15 runs (121 atoms): 46 to 141 s each on one H200.", "searches for saddles and their ends with a learned potential, and not DFT, 7 runs (121 atoms): 67 to 285 s each on one shared H100.", "a search for paths on the learned potential PET-MAD-S 1.6, 2 runs (121 atoms): 1,936 to 2,755 s each on 4 vCPUs (AMD EPYC).", "searches for lower electronic states, and single points in r²SCAN, PBEsol and RPBE, in our DFT code, 9 runs (120 to 121 atoms): 31 to 105 s each on one H200.", "r²SCAN relaxation of an element's crystal in our DFT code (1 atoms): 9 s on 8 vCPUs (AMD EPYC).", "PBEsol relaxation of an element's crystal in our DFT code (1 atoms): 7 s on 8 vCPUs (AMD EPYC).", "RPBE relaxation of an element's crystal in our DFT code (1 atoms): 9 s on 8 vCPUs (AMD EPYC)."]}